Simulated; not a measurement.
{"formula": "Dy2S3", "space_group": "Pnma", "property": "relaxed structure and ground state", "method": {"name": "rVV10", "program": "VASP 6.6.1", "in_general": "The crystal is relaxed with density functional theory in VASP, a plane-wave PAW code, using rVV10, a nonlocal van der Waals functional, with spin. DFT starts from a learned potential's guess (PET-MAD or PET-OMat) where that lies near the starting structure, and from the starting structure too where the guess goes far. A few collinear magnetic orders are tried wherever a moment survives, and the relaxation keeps the starting symmetry unless such an order lowers it. All this is at 0 K, for perfectly ordered crystals, without zero-point energy, spin–orbit coupling or a Hubbard U. VASP gives the energies, forces and stresses, and our own optimiser moves the atoms and the cell, with the stress corrected for the finite cutoff.", "caveats": ["Holding 4f in the core can leave false steps in formation energy against La and Lu, which keep it in the valence. We haven't measured them in rVV10. A frozen 4f shell overstates the lanthanides' contraction. In our r²SCAN tests against measured cells, insulators' volumes were typically 2% too large with Pr or Nd and 1 to 2% too small with Dy to Tm, against 0.5% too large with Y, La or Lu.", "Our PAW files hold the 4f electrons of Dy in the core, as those of a trivalent ion, so its 4f moments and levels are left out unless a method treats that shell by name."]}, "notes": ["Dy is calculated as trivalent, with its 4f electrons held in the core, so their moment and levels are left out.", "Holding 4f in the core can leave false steps in formation energy against La and Lu, which keep it in the valence. We haven't measured them in rVV10. A frozen 4f shell overstates the lanthanides' contraction. In our r²SCAN tests against measured cells, insulators' volumes were typically 2% too large with Pr or Nd and 1 to 2% too small with Dy to Tm, against 0.5% too large with Y, La or Lu."], "structure": {"cell": {"a": 7.36, "b": 3.908, "c": 15.287}, "sites": [["Dy", "4c", 0.1407, 0.25, 0.2045], ["Dy", "4c", 0.2668, 0.25, 0.9573], ["S", "4c", 0.0101, 0.25, 0.3922], ["S", "4c", 0.1508, 0.25, 0.7817], ["S", "4c", 0.3766, 0.25, 0.5675]], "relaxed_in": "rVV10", "starting_structure": "a measured one from the Crystallography Open Database", "before_relaxation": {"space_group": "Pnma", "cell": {"a": 7.284, "b": 3.881, "c": 15.143}, "sites": [["Dy", "4c", 0.1406, 0.25, 0.2043], ["Dy", "4c", 0.2669, 0.25, 0.9571], ["S", "4c", 0.0093, 0.25, 0.3921], ["S", "4c", 0.1499, 0.25, 0.7816], ["S", "4c", 0.3754, 0.25, 0.567]]}}, "values": {"volume_Å3_per_atom": 21.98, "density_g_per_cm3": 6.36, "formation_energy_eV_per_atom": -2.167, "band_gap_eV": 0.79, "least_direct_gap_eV": 0.82, "magnetic_order_without_4f_moments": "none"}, "measured": ["Measured at an unlisted temperature: a = 7.284 Å, b = 3.881 Å and c = 15.143 Å (Meetsma et al., Acta Crystallographica C, 1991; COD 2000171). The relaxed volume is 2.7% larger. In the measured cell, the relaxed fractional coordinates put every atom within 0.02 Å of its measured place."], "notes_on_the_results": {"notes": ["Relaxed Dy₂S₃: space group Pnma, 20 atoms in the primitive cell, 21.98 Å³ per atom, 6.36 g/cm³", "Neighbours: Dy1 has 8 S at 2.75 to 3.10 Å. Dy2 has 7 S at 2.74 to 2.91 Å. S1 has 5 Dy at 2.74 to 3.10 Å. S2 has 5 Dy (2 at 2.75, 1 at 2.82 and 2 at 2.91 Å). S3 has 5 Dy (2 at 2.79, 2 at 2.87 and 1 at 2.90 Å). The shortest Dy–Dy distance is 3.89 Å.", "Formation energy: −2.167 eV per atom, from hcp Dy (space group P6_3/mmc) and orthorhombic S₈ (space group Fddd).", "Magnetism: no moments survive from a start with parallel spins. Dy's 4f moment is left out, since its 4f electrons are held in the core.", "Band gap (rVV10): 0.79 eV, indirect, from a point near k = (0.41, 0.02, 0.04) to Γ. The least direct gap is 0.82 eV, at Γ. Here k is in the reciprocal axes of the conventional cell."]}, "run_times": {"this_calculation": ["The learned potential PET-OMat, first guess at the structure, which DFT may not use (20 atoms): 9 s on 4 vCPUs (Intel Xeon).", "VASP, rVV10 single point, 3 runs (20 atoms): from 54 s (12 k-points, spin-polarised, light settings) to 95 s (64 k-points) on 32 vCPUs (AMD EPYC), summing to 3.8 min.", "The learned potential PET-OMat, finite-difference Hessian to precondition DFT's relaxation (20 atoms): 14 s on 4 vCPUs (AMD EPYC).", "VASP, rVV10 relaxation (20 atoms, 24 k-points, 3 steps): 2.9 min on 32 vCPUs (AMD EPYC).", "VASP, rVV10 single point with band energies (20 atoms, 40 k-points, bands at 129 k-points): 3.3 min on 32 vCPUs (AMD EPYC).", "Together these used 5.3 vCPU-hours."]}}